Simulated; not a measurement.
{"formula": "YPuBr6", "space_group": "C2", "property": "electric field gradients and quadrupole couplings", "method": {"name": "r²SCAN+rVV10", "program": "dft", "known_error": "In our tests on 74 crystals, none a known magnet or with a U, 83 quadrupole couplings lay typically 10% from the measured ones, but small ones can be far off, and in four salts with nearly degenerate d orbitals Fe's Mössbauer splittings were mostly 1.6 to 3 times too large."}, "notes": ["The gradients are for atoms at rest. Vzz is the tensor's principal value of largest size. A coupling is the size of eQVzz/h, for the isotope's tabulated quadrupole moment Q (Stone, IAEA, INDC(NDS)-0833, 2021). A site's number counts its element's sites in the structure's order.", "Spin–orbit coupling is left out, which can move the gradients at and beside Pu. In our tests it moved some heavy elements' by next to nothing, and Bi's in Bi₂Se₃ by over half.", "The remaining notes are on the crystal's structure and ground state.", "A partly filled 5f shell has several states in r²SCAN, and a calculation can end in one that is up to 0.1 eV per atom above the lowest, with another gap and another ranking of the magnetic orders.", "r²SCAN puts the filled 5f levels of plutonium too high and the empty ones too low, so the real gap may be much wider than r²SCAN's, as it was by 1.5 to 2 eV in our tests of three dioxides.", "With spin–orbit coupling a gap in r²SCAN+rVV10 is usually too narrow, so it needn't be nearer the real one than the gap without.", "r²SCAN+rVV10 can choose the wrong magnetic order, or give one to a crystal that really has none."], "caution": "The crystal's structure or ground state is in some doubt; see the notes after the results.", "structure": {"cell": {"a": 7.199, "b": 12.517, "c": 6.746, "beta": 110.86}, "sites": [["Y", "2a", 0, 0, 0], ["Pu", "2a", 0, 0.3324, 0], ["Br", "4c", 0.2316, 0.1614, 0.2564], ["Br", "4c", 0.2396, 0.996, 0.753], ["Br", "4c", 0.2504, 0.3413, 0.7509]], "relaxed_in": "r²SCAN+rVV10", "starting_structure": "a calculated one from the Open Quantum Materials Database"}, "values": {"sites": {"Y": {"Vzz_1e21_V_per_m2": 0.85, "asymmetry": 0.23}, "Pu": {"Vzz_1e21_V_per_m2": null}, "Br1": {"Vzz_1e21_V_per_m2": -9.82, "asymmetry": 0.16, "isotope": "79Br", "quadrupole_coupling_size_MHz": 73.3, "highest_NQR_line_MHz": 36.8}, "Br2": {"Vzz_1e21_V_per_m2": -9.55, "asymmetry": 0.24, "isotope": "79Br", "quadrupole_coupling_size_MHz": 71.3, "highest_NQR_line_MHz": 36.0}, "Br3": {"Vzz_1e21_V_per_m2": -9.92, "asymmetry": 0.22, "isotope": "79Br", "quadrupole_coupling_size_MHz": 74.1, "highest_NQR_line_MHz": 37.3}}}, "ground_state": {"method": "r²SCAN+rVV10", "program": "dft", "energy_above_hull_meV_per_atom": 25, "magnetic_order": "antiferromagnetic", "kind_of_order_is_decided_in_this_method": false}, "notes_on_the_results": {"notes": ["In 10²¹ V/m², Vzz comes out as +11.6 (asymmetry 0.38) at Pu. That isn't given as a value, since the f shell may be partly filled, and this calculation can't be relied on for which of its orbitals are filled.", "By Löwdin's projections, Br1's p orbital along the axis of Vzz holds 1.84 electrons, and the two across it 1.75 each on average; Br2's p orbital along the axis of Vzz holds 1.83 electrons, and the two across it 1.75 each on average; Br3's p orbital along the axis of Vzz holds 1.84 electrons, and the two across it 1.75 each on average. These counts move charge from anions to cations, so they compare only between sites with like neighbours, and to about 0.03 electron. In our tests an imbalance of under 0.2 electron followed the gradient poorly.", "The gradients are those of the magnetic state, whose order, uneven filling of the orbitals or slight distortion can give a site a gradient or an asymmetry that the structure's symmetry forbids. Where it makes a site's atoms differ, the largest is given. Vzz runs from −9.82 to −8.68 at Br1 and from −9.55 to −8.39 at Br2. An NQR line leaves out the hyperfine field of that order, which would split it.", "The remaining notes are on the crystal's structure and ground state.", "The ground state's moments on plutonium are the spins alone, without the orbital moments that spin–orbit coupling brings. The real moments on plutonium, and their order, may be quite different, or they may vanish.", "The magnetic order is undecided, since the lowest states are too close to rank with confidence.", "In its magnetic order, a distortion shifts atoms by up to 0.01 Å, which is averaged out in the structure that is given."]}, "run_times": {"this_property": ["r²SCAN+rVV10 single point with electric field gradients (16 atoms, 96 k-points, spin-polarised): 1.8 min on 16 vCPUs (AMD EPYC).", "r²SCAN+rVV10 single point (16 atoms, 96 k-points, spin-polarised): 2.0 min on 16 vCPUs (AMD EPYC).", "Together these used 61 vCPU-minutes."]}}